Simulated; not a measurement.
{"formula": "CsGeI3", "space_group": "R3m", "property": "formation and cohesive energy", "units": {"formation energy": "eV per atom", "cohesive energy": "eV per atom"}, "notes": ["The measured volume is a single paper's, mostly at room temperature, and other papers' can differ from it by 1 or 2%.", "These energies are for 0 K, without zero-point motion, and without spin–orbit coupling unless their method names it.", "The starting structure is a measured one from the Crystallography Open Database, with 5 atoms in the primitive cell.", "A method without structure_from relaxed the crystal itself. Its time sums all of its runs on this crystal, with any search of magnetic orders. A method with structure_from starts from that ground state, whose runs its time leaves out, and so does one with relaxed_again_from, which then relaxes the crystal by its own method. Runs on elements and free atoms, which many crystals share, are mostly left out too. Machines differ, so like runs' times can differ severalfold. K-points are counted before symmetry."], "caution": "Some of these results are doubtful; see the notes after them.", "calculated": {"the local density approximation": [{"method": "LDA", "program": "our DFT code", "notes": ["Its PAW files were made for PBE, and in tests two programs' LDA formation energies typically differed by 0.01 eV per atom, and by 0.02 in oxides."], "values": {"formation energy": -0.84}, "volume_above_measured_percent": -10.4, "vCPU_hours": 0.22, "longest_run": "Our DFT code, LDA relaxation (5 atoms, 108 k-points, 14 steps): 69 s on 4 vCPUs (Intel Xeon)"}], "GGAs": [{"method": "AM05", "program": "VASP 6.6.1", "values": {"formation energy": -0.812}, "volume_above_measured_percent": 1.8}, {"method": "BLYP", "program": "our DFT code", "caution": "Some of these results are doubtful; see the notes after them.", "values": {"formation energy": -0.894}, "volume_above_measured_percent": 35.1, "vCPU_hours": 0.32, "longest_run": "Our DFT code, BLYP relaxation (5 atoms, 175 k-points, 9 steps): 2.0 min on 4 vCPUs (AMD EPYC)"}, {"method": "PBE", "program": "VASP 6.6.1", "values": {"formation energy": -0.849}, "volume_above_measured_percent": 7.3}, {"method": "PBE", "program": "our DFT code", "values": {"formation energy": -0.852}, "volume_above_measured_percent": 7.0, "vCPU_hours": 0.21, "longest_run": "Our DFT code, PBE relaxation (5 atoms, 196 k-points, 9 steps): 93 s on 4 vCPUs (Intel Xeon)"}, {"method": "PBEsol", "program": "our DFT code", "values": {"formation energy": -0.839}, "volume_above_measured_percent": -5.3, "vCPU_hours": 0.22, "longest_run": "Our DFT code, PBEsol relaxation (5 atoms, 196 k-points, 8 steps): 72 s on 4 vCPUs (Intel Xeon)"}, {"method": "PBEsol", "program": "VASP 6.6.1", "values": {"formation energy": -0.834}, "volume_above_measured_percent": -4.8}, {"method": "revPBE", "program": "our DFT code", "caution": "Some of these results are doubtful; see the notes after them.", "values": {"formation energy": -0.849}, "volume_above_measured_percent": 34.2, "vCPU_hours": 0.27, "longest_run": "Our DFT code, revPBE relaxation (5 atoms, 108 k-points, 27 steps): 2.9 min on 4 vCPUs (Intel Xeon)"}, {"method": "RPBE", "program": "our DFT code", "caution": "Some of these results are doubtful; see the notes after them.", "values": {"formation energy": -0.858}, "volume_above_measured_percent": 41.8, "vCPU_hours": 0.28, "longest_run": "Our DFT code, RPBE relaxation (5 atoms, 108 k-points, 23 steps): 2.6 min on 4 vCPUs (Intel Xeon)"}], "GGAs with dispersion forces": [{"method": "BEEF-vdW", "program": "VASP 6.6.1", "values": {"formation energy": -0.892}, "volume_above_measured_percent": 13.6}, {"method": "optB86b-vdW", "program": "VASP 6.6.1", "values": {"formation energy": -0.87}, "volume_above_measured_percent": -2.1}, {"method": "optB88-vdW", "program": "VASP 6.6.1", "values": {"formation energy": -0.892}, "volume_above_measured_percent": 0.5}, {"method": "PBE+D3", "program": "our DFT code", "values": {"formation energy": -0.857}, "volume_above_measured_percent": -2.2, "vCPU_hours": 0.19, "longest_run": "Our DFT code, PBE+D3 relaxation (5 atoms, 196 k-points, 7 steps): 58 s on 4 vCPUs (Intel Xeon)"}, {"method": "rev-vdW-DF2", "program": "VASP 6.6.1", "values": {"formation energy": -0.86}, "volume_above_measured_percent": -1.3}, {"method": "revPBE+D3", "program": "our DFT code", "values": {"formation energy": -0.851}, "volume_above_measured_percent": -1.1, "vCPU_hours": 0.18, "longest_run": "Our DFT code, revPBE+D3 relaxation (5 atoms, 196 k-points, 7 steps): 62 s on 4 vCPUs (Intel Xeon)"}, {"method": "rVV10", "program": "VASP 6.6.1", "values": {"formation energy": -0.866}, "volume_above_measured_percent": 1.2}, {"method": "vdW-DF-cx", "program": "VASP 6.6.1", "values": {"formation energy": -0.861}, "volume_above_measured_percent": -4.1}, {"method": "vdW-DF2", "program": "VASP 6.6.1", "values": {"formation energy": -0.924}, "volume_above_measured_percent": 13.9}, {"method": "vdW-DF3-opt2", "program": "VASP 6.6.1", "values": {"formation energy": -0.856}, "volume_above_measured_percent": -2.8}], "meta-GGAs": [{"method": "LAK", "program": "VASP 6.6.1", "values": {"formation energy": -0.884}, "volume_above_measured_percent": 9.6}, {"method": "MS2", "program": "VASP 6.6.1", "values": {"formation energy": -0.856}, "volume_above_measured_percent": -0.5}, {"method": "revTPSS", "program": "VASP 6.6.1", "notes": ["In our tests this functional took one or more elements, which it isn't run on, to energies that seem too low by over 0.1 eV per atom. A compound could do the same."], "values": {"formation energy": -0.88}, "volume_above_measured_percent": 2.2}, {"method": "r²SCAN", "program": "our DFT code", "values": {"formation energy": -0.937, "cohesive energy": 2.6}, "volume_above_measured_percent": 4.1, "vCPU_hours": 0.27, "longest_run": "Our DFT code, r²SCAN relaxation (5 atoms, 196 k-points, 8 steps): 1.9 min on 4 vCPUs (Intel Xeon)"}, {"method": "r²SCAN", "program": "VASP 6.6.1", "values": {"formation energy": -0.935, "cohesive energy": 2.59}, "volume_above_measured_percent": 4.5}, {"method": "r²SCAN", "program": "ABINIT 10.8.3", "values": {"formation energy": -0.94}, "volume_above_measured_percent": 4.4}, {"method": "r²SCAN+D3", "program": "our DFT code", "values": {"formation energy": -0.932}, "volume_above_measured_percent": 0.0, "vCPU_hours": 0.29, "longest_run": "Our DFT code, r²SCAN+D3 relaxation (5 atoms, 196 k-points, 7 steps): 87 s on 4 vCPUs (Intel Xeon)"}, {"method": "r²SCAN+D4", "program": "our DFT code", "values": {"formation energy": -0.925}, "volume_above_measured_percent": 1.4, "vCPU_hours": 0.27, "longest_run": "Our DFT code, r²SCAN+D4 relaxation (5 atoms, 196 k-points, 8 steps): 1.9 min on 4 vCPUs (Intel Xeon)"}, {"method": "r²SCAN+rVV10", "program": "our DFT code", "values": {"formation energy": -0.933, "cohesive energy": 2.77}, "volume_above_measured_percent": -1.8, "vCPU_hours": 0.41, "longest_run": "Our DFT code, r²SCAN+rVV10 relaxation (5 atoms, 54 k-points, 8 steps): 1.9 min on 4 vCPUs (AMD EPYC)"}, {"method": "r²SCAN-L", "program": "VASP 6.6.1", "notes": ["In our tests this functional took one or more elements, which it isn't run on, to energies that seem too low by over 0.1 eV per atom. A compound could do the same."], "values": {"formation energy": -0.906}, "volume_above_measured_percent": 4.1}, {"method": "SCAN", "program": "VASP 6.6.1", "values": {"formation energy": -0.904}, "volume_above_measured_percent": -3.0, "notes_on_the_results": {"notes": ["Its relaxed structure has space group Pm-3m."]}}, {"method": "r²SCAN+rVV10, corrected for spin–orbit coupling", "program": "our DFT code", "structure_from": "r²SCAN+rVV10", "spin_orbit_shift_from": {"formation energy": "r²SCAN+rVV10+SOC in our DFT code"}, "values": {"formation energy": -0.92}, "vCPU_hours": 0.042, "longest_run": "Our DFT code, r²SCAN+rVV10+SOC single point with band energies (5 atoms, 54 k-points, bands at 9 k-points): 38 s on 4 vCPUs (AMD EPYC 9R45)"}, {"method": "r²SCAN, corrected for spin–orbit coupling", "program": "our DFT code", "structure_from": "r²SCAN", "spin_orbit_shift_from": {"formation energy": "r²SCAN+SOC in our DFT code"}, "values": {"formation energy": -0.924}, "vCPU_hours": 0.048, "longest_run": "Our DFT code, r²SCAN+SOC single point with band energies (5 atoms, 32 k-points, bands at 7 k-points): 43 s on 4 vCPUs (Intel Xeon)"}], "hybrid functionals": [{"method": "B3LYP", "program": "our DFT code", "caution": "Some of these results are doubtful; see the notes after them.", "values": {"formation energy": -0.95}, "volume_above_measured_percent": 19.1, "vCPU_hours": 2.5, "longest_run": "Our DFT code, B3LYP relaxation (5 atoms, 3×3×3 k-mesh, 13 steps): 4.4 min on 16 vCPUs (Intel Xeon)"}, {"method": "HSE06", "program": "our DFT code", "values": {"formation energy": -0.907}, "volume_above_measured_percent": 5.2, "vCPU_hours": 1.6, "longest_run": "Our DFT code, r²SCAN relaxation (5 atoms, 256 k-points, 14 steps): 3.0 min on 4 vCPUs (AMD EPYC)"}, {"method": "HSE06", "program": "VASP 6.6.1", "values": {"formation energy": -0.906}, "volume_above_measured_percent": 5.1}, {"method": "HSE06+D3", "program": "our DFT code", "values": {"formation energy": -0.925}, "volume_above_measured_percent": -5.4, "vCPU_hours": 2.6, "longest_run": "Our DFT code, HSE06+D3 relaxation (5 atoms, 50 k-points, 7 steps): 6.9 min on 16 vCPUs (Intel Xeon)"}, {"method": "HSEsol", "program": "our DFT code", "values": {"formation energy": -0.903}, "volume_above_measured_percent": -2.9, "vCPU_hours": 3.8, "longest_run": "Our DFT code, HSEsol relaxation (5 atoms, 32 k-points, 15 steps): 5.9 min on 16 vCPUs (Intel Xeon)"}, {"method": "PBE0", "program": "our DFT code", "values": {"formation energy": -0.916}, "volume_above_measured_percent": 5.6, "vCPU_hours": 1.4, "longest_run": "Our DFT code, r²SCAN relaxation (5 atoms, 256 k-points, 13 steps): 3.0 min on 4 vCPUs (Intel Xeon)"}, {"method": "r²SCAN0", "program": "our DFT code", "values": {"formation energy": -0.964}, "volume_above_measured_percent": 4.4, "vCPU_hours": 1.8, "longest_run": "Our DFT code, r²SCAN0 relaxation (5 atoms, 3×3×3 k-mesh, 10 steps): 3.6 min on 16 vCPUs (Intel Xeon)"}, {"method": "r²SCANh", "program": "our DFT code", "values": {"formation energy": -0.952}, "volume_above_measured_percent": 4.4, "vCPU_hours": 1.7, "longest_run": "Our DFT code, r²SCANh relaxation (5 atoms, 3×3×3 k-mesh, 8 steps): 2.1 min on 16 vCPUs (Intel Xeon)"}, {"method": "HSE06, corrected for spin–orbit coupling", "program": "our DFT code", "structure_from": "HSE06", "spin_orbit_shift_from": {"formation energy": "r²SCAN+SOC in our DFT code"}, "values": {"formation energy": -0.894}, "vCPU_hours": 0.36, "longest_run": "Our DFT code, HSE06+SOC single point with band energies (5 atoms, 3×3×3 k-mesh, bands at 1 k-point): 70 s on 16 vCPUs (AMD EPYC)"}]}, "without_a_value": [{"methods": ["OFR2 in VASP"], "why": "Our set-up doesn't run it."}], "notes_on_the_results": {"notes_on_several_methods": [{"methods": ["BLYP", "revPBE", "RPBE", "B3LYP"], "note": "Its relaxation moved far from the starting structure, so its bonding may differ from the real crystal's."}]}}